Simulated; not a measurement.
{"material": "AlN with Sc on 50% of the cation sites, with the dopants in quasi-random arrangement 2, stress-free", "series": ["AlN with 24 Sc on cation sites, in a cell of 48 formula units, stress-free: the dopants' arrangement changes", "AlN with n Sc on cation sites, in a cell of 48 formula units, with the dopants in quasi-random arrangement 2, stress-free: the number n changes"], "method": "Plane-wave PAW DFT in our DFT code, with static nuclei, in a neutral periodic cell of 48 formula units, Al24Sc24N48. Structures were searched with the learned potential PET-MAD, which also proposed the steps, and relaxed on r²SCAN+rVV10's forces at the k-point (¼, ¼, ¼). Values in r²SCAN, PBEsol and LDA are each relaxed again in that functional, on its own lattice, and HSE06's are single points on the r²SCAN+rVV10 structures. Energies, gaps and charges are taken on four k-points that include Γ, after a search for lower electronic states, which also tries spin in the main method, and in the others if the gap is narrow. A gap is between the last filled and the first empty level there, a defect's included. The smooth cutoff is centred at 570 eV, or 510 eV in HSE06. The cell's size and c/a are free, and it keeps its hexagonal or cubic shape. The cations are in one fixed quasi-random arrangement. Coordinations are Hoppe's effective ones, with their weighted bond lengths. The layered structure is the wurtzite's own cell, relaxed with each column's mean buckling held at zero, so it needn't be a minimum. Rock salt and zinc blende have a quasi-random arrangement of their own. Two cells' levels are lined up by the mean electrostatic potential at their N atoms. There is no vibrational, surface or interface energy.", "known_errors": ["The checks against measurements give mean differences, for r²SCAN+rVV10 unless another method is named. Our marks were set beforehand. A value's is in brackets, and changes between compositions or stresses have to be within 50% of their size, with 80% going the right way.", "The lattice constant a, against AlScN and GaScN films: 0.8% off on 13 values (mark 1%); the changes are 31% off; 9 of 9 go the right way. This met our marks.", "The ratio c/a, against AlScN, AlBN, GaScN and ZnMgO films: 0.9% off on 20 values (mark 1.5%); the changes are 33% off; 12 of 12 go the right way. This met our marks.", "The HSE06 gap, against AlScN, AlBN, AlYN and ZnMgO films: 12% off on 13 values (mark 10%); the changes are 39% off; 7 of 8 go the right way. This missed our marks.", "The dopant's share past which rock salt is lower than wurtzite, against where it first appears in films: 33% off on 4 values (mark 25%). This missed our marks. It's 49% against 35 to 40% in AlScN, 37% against 58% in ZnMgO, and 19% against 30% in AlCrN.", "Other dopants weren't checked, nor the effects of vacancies or strain.", "VASP's r²SCAN+rVV10 differs by 1% on 7 energies (of 339 meV per formula unit on average).", "In undoped crystals, on 33 energies (of 350 meV per formula unit on average), the differences from the RPA are 3% for r²SCAN+rVV10, 5% for r²SCAN, 9% for PBEsol, 6% for LDA and 4% for HSE06.", "A doped cell's stress-free phases are searched twice, the second time harder. So a lower form may remain.", "Another quasi-random arrangement of the dopants changed 36 energies between phases by 5% on average, and 27 meV per formula unit at most."], "doubts": ["Some of these results are doubtful; see the notes after them."], "energy_over_the_wurtzite_phase_meV_per_formula_unit": {"layered hexagonal (held flat)": {"r²SCAN+rVV10": 13.0, "r²SCAN": 20.8, "HSE06": 11.9, "methods_agree_on_the_sign": "yes among these, but the wurtzite phase isn't kept in PBEsol and LDA"}, "rock salt": {"r²SCAN+rVV10": -5.0, "r²SCAN": 39.8, "HSE06": 11.1, "methods_agree_on_the_sign": "no among these, but the wurtzite phase isn't kept in PBEsol and LDA"}, "zinc blende": {"r²SCAN+rVV10": 146.3, "r²SCAN": 140.6, "HSE06": 147.2, "methods_agree_on_the_sign": "yes among these, but the wurtzite phase isn't kept in PBEsol and LDA"}}, "lowest_of_these": {"r²SCAN+rVV10": "rock salt", "r²SCAN": "wurtzite", "HSE06": "wurtzite"}, "changes": {"from": "AlN with Sc on 50% of the cation sites, stress-free", "the wurtzite phase's own energy, in meV per formula unit": {"r²SCAN+rVV10": 1.1, "r²SCAN": 1.8, "HSE06": 1.2, "methods_agree_on_the_sign": "too close to tell among these, but the wurtzite phase isn't kept in PBEsol and LDA"}, "the layered hexagonal (held flat) phase's energy over the wurtzite phase's, in meV per formula unit": {"r²SCAN+rVV10": 0.2, "r²SCAN": -0.4, "HSE06": -0.1, "methods_agree_on_the_sign": "too close to tell among these, but the wurtzite phase isn't kept in PBEsol and LDA", "note": "The other case's record lists a doubt on this."}, "the rock salt phase's energy over the wurtzite phase's, in meV per formula unit": {"r²SCAN+rVV10": 0.9, "r²SCAN": 0.4, "HSE06": 0.6, "methods_agree_on_the_sign": "too close to tell among these, but the wurtzite phase isn't kept in PBEsol and LDA", "note": "The other case's record lists a doubt on this."}, "the zinc blende phase's energy over the wurtzite phase's, in meV per formula unit": {"r²SCAN+rVV10": -5.6, "r²SCAN": -6.2, "HSE06": -5.6, "methods_agree_on_the_sign": "yes among these, but the wurtzite phase isn't kept in PBEsol and LDA", "note": "The other case's record lists a doubt on this."}, "the wurtzite phase's gap, in eV": {"r²SCAN+rVV10": -0.14, "r²SCAN": -0.13, "HSE06": -0.15, "methods_agree_on_the_sign": "yes among these, but the wurtzite phase isn't kept in PBEsol and LDA", "note": "The other case's record lists a doubt on this."}, "the wurtzite phase's last filled and first empty levels, in eV": {"HSE06": [0.13, -0.01]}}, "phases": {"wurtzite": {"search": "PET-MAD relaxed 51 starts, of which 48 kept this phase, and r²SCAN+rVV10 refined 2.", "r²SCAN+rVV10": {"a_A": 3.394, "c_A": 4.77, "c_over_a": 1.405, "mean_u": 0.4264, "least_and_most_buckling_of_a_column_A": [0.17, 0.5], "volume_per_cation_site_A3": 23.8, "by_element": {"Sc": {"coordination": 4.1, "bond_A": 2.1, "bader_charge_e": 1.88}, "Al": {"coordination": 4.0, "bond_A": 1.916, "bader_charge_e": 2.49}, "N": {"coordination": 3.8, "bond_A": 1.986, "bader_charge_e": -2.19}}}, "r²SCAN": {"a_A": 3.386, "c_A": 4.838}, "gap_eV": {"r²SCAN+rVV10": 2.64, "r²SCAN": 2.91, "HSE06": 3.45}}, "layered hexagonal (held flat)": {"r²SCAN+rVV10": {"a_A": 3.497, "c_A": 4.344, "c_over_a": 1.242, "mean_u": 0.5, "least_and_most_buckling_of_a_column_A": [0.0, 0.0], "volume_per_cation_site_A3": 23.01, "by_element": {"Sc": {"coordination": 4.9, "bond_A": 2.126, "bader_charge_e": 1.88}, "Al": {"coordination": 4.5, "bond_A": 1.988, "bader_charge_e": 2.5}, "N": {"coordination": 4.6, "bond_A": 2.049, "bader_charge_e": -2.19}}}, "r²SCAN": {"a_A": 3.503, "c_A": 4.35}, "PBEsol": {"a_A": 3.499, "c_A": 4.324}, "LDA": {"a_A": 3.471, "c_A": 4.286}, "gap_eV": {"r²SCAN+rVV10": 1.52, "r²SCAN": 1.55, "PBEsol": 1.11, "LDA": 1.04, "HSE06": 2.31}, "last_filled_and_first_empty_levels'_shifts_from_the_wurtzite_phase_eV": {"HSE06": [0.79, -0.35]}}, "rock salt": {"search": "PET-MAD relaxed 51 starts, of which 51 kept this phase, and r²SCAN+rVV10 refined 2.", "r²SCAN+rVV10": {"a_A": 4.29, "volume_per_cation_site_A3": 19.74, "by_element": {"Al": {"coordination": 5.8, "bond_A": 2.094, "bader_charge_e": 2.52}, "Sc": {"coordination": 5.9, "bond_A": 2.182, "bader_charge_e": 1.89}, "N": {"coordination": 5.8, "bond_A": 2.134, "bader_charge_e": -2.2}}}, "r²SCAN": {"a_A": 4.297}, "PBEsol": {"a_A": 4.283}, "LDA": {"a_A": 4.248}, "gap_eV": {"r²SCAN+rVV10": 1.26, "r²SCAN": 1.29, "PBEsol": 0.78, "LDA": 0.71, "HSE06": 2.0}, "last_filled_and_first_empty_levels'_shifts_from_the_wurtzite_phase_eV": {"HSE06": [0.63, -0.81]}}, "zinc blende": {"search": "PET-MAD relaxed 51 starts, of which 51 kept this phase, and r²SCAN+rVV10 refined 2.", "r²SCAN+rVV10": {"a_A": 4.613, "volume_per_cation_site_A3": 24.53, "by_element": {"Al": {"coordination": 4.0, "bond_A": 1.919, "bader_charge_e": 2.48}, "Sc": {"coordination": 4.0, "bond_A": 2.082, "bader_charge_e": 1.86}, "N": {"coordination": 3.8, "bond_A": 1.983, "bader_charge_e": -2.17}}}, "r²SCAN": {"a_A": 4.62}, "PBEsol": {"a_A": 4.609}, "LDA": {"a_A": 4.571}, "gap_eV": {"r²SCAN+rVV10": 3.04, "r²SCAN": 3.07, "PBEsol": 2.62, "LDA": 2.59, "HSE06": 3.86}, "last_filled_and_first_empty_levels'_shifts_from_the_wurtzite_phase_eV": {"HSE06": [-0.75, -0.34]}}}, "r²SCAN+rVV10_structure_of_the_wurtzite_phase": {"cell_A": [[10.183, 0.0, 0.0], [0.0, 11.759, 0.0], [0.0, 0.0, 9.541]], "fractional_positions": {"Sc": "0.0064 0.0032 0.9919; 0.0105 0.1714 0.7341; 0.0002 0.4957 0.9840; 0.0103 0.6623 0.2410; 0.0083 0.6698 0.7436; 0.3286 0.0002 0.9940; 0.4991 0.2540 0.9821; 0.3281 0.1762 0.2384; 0.4923 0.4272 0.2549; 0.3243 0.0084 0.4932; 0.3208 0.5020 0.9921; 0.5017 0.7429 0.9925; 0.4953 0.9080 0.2441; 0.4899 0.7364 0.4931; 0.4977 0.9173 0.7404; 0.6674 0.1766 0.2435; 0.8401 0.4135 0.2458; 0.6685 0.0077 0.4850; 0.6698 0.1725 0.7421; 0.6706 0.4983 0.9890; 0.8439 0.9212 0.2416; 0.8386 0.7458 0.4814; 0.6708 0.6595 0.7342; 0.8350 0.9146 0.7463", "Al": "0.1550 0.2547 0.0106; 0.0093 0.1668 0.2651; 0.1620 0.4186 0.2618; 0.0073 0.9980 0.5086; 0.1733 0.2580 0.5026; 0.1683 0.4121 0.7517; 0.1666 0.7550 0.0093; 0.1673 0.9165 0.2599; 0.0017 0.4944 0.5147; 0.1673 0.7472 0.5037; 0.1720 0.9136 0.7523; 0.4924 0.2599 0.5167; 0.3235 0.1749 0.7615; 0.4914 0.4203 0.7474; 0.3246 0.6621 0.2577; 0.3220 0.5002 0.5120; 0.3254 0.6683 0.7557; 0.6708 0.9998 0.0152; 0.8445 0.2405 0.0092; 0.8371 0.2562 0.5035; 0.8352 0.4066 0.7571; 0.8316 0.7498 0.0168; 0.6636 0.6552 0.2650; 0.6695 0.4863 0.5137", "N": "0.0218 0.0099 0.2112; 0.1518 0.2623 0.2111; 0.0081 0.1670 0.4695; 0.1627 0.4173 0.4630; 0.0152 0.9933 0.7120; 0.1819 0.2604 0.6983; 0.0040 0.1762 0.9531; 0.1634 0.4028 0.9465; 0.0118 0.4940 0.2022; 0.1814 0.7601 0.2081; 0.0147 0.6539 0.4720; 0.1553 0.9077 0.4581; 0.9994 0.4878 0.7198; 0.1816 0.7583 0.6998; 0.9996 0.6813 0.9765; 0.1678 0.9046 0.9493; 0.3228 0.9983 0.2229; 0.4987 0.2617 0.1973; 0.3356 0.1858 0.4584; 0.4932 0.4210 0.4808; 0.3224 0.0132 0.7230; 0.4836 0.2565 0.7233; 0.3132 0.1753 0.9668; 0.4945 0.4256 0.9490; 0.3122 0.5053 0.2122; 0.4975 0.7270 0.2268; 0.3139 0.6551 0.4562; 0.4941 0.9130 0.4721; 0.3244 0.5044 0.7137; 0.4883 0.7391 0.7198; 0.3153 0.6743 0.9526; 0.5125 0.9206 0.9770; 0.6653 0.0023 0.2253; 0.8529 0.2389 0.2110; 0.6625 0.1903 0.4736; 0.8388 0.4170 0.4668; 0.6673 0.0027 0.7029; 0.8395 0.2575 0.6992; 0.6836 0.1583 0.9722; 0.8336 0.3958 0.9603; 0.6686 0.5043 0.2086; 0.8210 0.7411 0.2267; 0.6662 0.6445 0.4711; 0.8485 0.9259 0.4643; 0.6690 0.4792 0.7159; 0.8385 0.7485 0.6976; 0.6842 0.6713 0.9535; 0.8260 0.9114 0.9834"}}, "notes_on_the_results": {"doubts": ["In PBEsol, the wurtzite phase flattened into the non-polar layered structure. It ended with a mean buckling of 0.01 Å, 24 columns flat, and its atoms 0.11 Å rms sideways from their sites.", "In LDA, the wurtzite phase flattened into the non-polar layered structure. It ended with a mean buckling of 0.01 Å, 24 columns flat, and its atoms 0.11 Å rms sideways from their sites."]}, "run_times": ["one phase's search with PET-MAD, and its r²SCAN+rVV10 relaxations in our DFT code, 6 runs (96 atoms): 107 to 301 s each on 8 vCPUs (AMD EPYC, Intel Xeon).", "one route's r²SCAN+rVV10 relaxations and elastic bands in our DFT code, with starts and steps from PET-MAD (96 atoms): 636 s on 8 vCPUs (AMD EPYC).", "r²SCAN+rVV10 single points in our DFT code, with a search for lower electronic states and Bader charges (96 atoms): 989 s on 8 vCPUs (Intel Xeon).", "the phases, bands and saddle relaxed again in r²SCAN, in our DFT code, with steps from PET-MAD (96 atoms): 815 s on 8 vCPUs (Intel Xeon).", "r²SCAN single points in our DFT code, with a search for lower electronic states (96 atoms): 562 s on 8 vCPUs (Intel Xeon).", "the phases, bands and saddle relaxed again in PBEsol, in our DFT code, with steps from PET-MAD (96 atoms): 240 s on 8 vCPUs (Intel Xeon).", "PBEsol single points in our DFT code, with a search for lower electronic states (96 atoms): 55 s on 8 vCPUs (Intel Xeon).", "the phases, bands and saddle relaxed again in LDA, in our DFT code, with steps from PET-MAD (96 atoms): 142 s on 8 vCPUs (Intel Xeon).", "LDA single points in our DFT code, with a search for lower electronic states (96 atoms): 33 s on 8 vCPUs (AMD EPYC).", "HSE06 single points in our DFT code, with a search for lower electronic states (96 atoms): 4,486 s on 16 vCPUs (Intel Xeon)."]}